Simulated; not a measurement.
{"formula": "Pb2(CO3)Cl2", "space_group": "P4/mbm", "property": "phonon spectrum", "method": {"name": "harmonic phonons by finite displacements in r²SCAN", "program": "The DFT code for the forces and phonopy 4.13 for the interpolation, with our own scripts for the force constants and sums", "known_error": "In our tests of r²SCAN on insulators without moments, the highest optical frequency at Γ, without any longitudinal shift, was typically 1.3% from the measured one (91 crystals) and the entropy at 298 K 1.2% (62), with nine in ten within about 6 and 4%, but one soft polar mode was 30% too low."}, "notes": ["The force constants are from frozen waves at 6 distinct wavevectors, on a superlattice that is at least 16 Å across.", "The LO–TO splitting is from Born charges and ε∞ found by perturbation theory with r²SCAN.", "The optical frequencies at Γ are without the shift of the longitudinal modes.", "The sums over the modes are given whether or not the crystal survives to each temperature, and leave out anharmonicity and thermal expansion.", "An instability between the calculated wavevectors could be missed, as could a weak one to a uniform strain.", "The Debye temperature is that of a Debye spectrum with the same mean frequency, and can lie far from the usual one, which rests on the sound waves.", "The dispersion's lines are in the reciprocal axes of the conventional cell, and run from Γ up to the wave that doubles the primitive cell. A point with * is interpolated, which is least sure for the lowest branches, and can make a real mode imaginary. At ζ = 0 the longitudinal modes have their shift for that direction. Only the lowest and the highest modes are listed, and … stands for the rest.", "The vibrations are calculated without spin–orbit coupling, which can shift them with such heavy atoms.", "The remaining notes are on the crystal's structure and ground state.", "The gap in r²SCAN is typically 20 to 30% too narrow, by our tests.", "With spin–orbit coupling a gap in r²SCAN is usually too narrow, so it needn't be nearer the real one than the gap without."], "structure": {"cell": {"a": 8.156, "c": 8.936}, "sites": [["Pb", "8k", 0.1656, 0.6656, 0.2587], ["C", "4g", 0.3222, 0.8222, 0], ["O", "4g", 0.2093, 0.7093, 0], ["O", "8k", 0.3725, 0.8725, 0.1276], ["Cl", "4e", 0, 0, 0.2412], ["Cl", "4h", 0.3516, 0.8516, 0.5]], "relaxed_in": "r²SCAN", "starting_structure": "a measured one from the Crystallography Open Database"}, "values": {"has_imaginary_modes": false, "highest_frequency_cm-1": 1572, "optical_frequencies_at_gamma_cm-1": [20, 20, 28, 31, 33, 33, 36, 36, 45, 45, 48, 56, 60, 63, 64, 64, 72, 74, 74, 76, 79, 80, 80, 81, 82, 84, 100, 100, 101, 101, 103, 108, 109, 112, 112, 113, 113, 115, 117, 127, 129, 130, 130, 137, 137, 142, 142, 151, 151, 153, 158, 160, 160, 171, 177, 179, 185, 214, 221, 221, 236, 240, 244, 254, 254, 285, 285, 295, 303, 647, 647, 651, 667, 760, 760, 762, 763, 832, 833, 833, 836, 1079, 1079, 1080, 1083, 1356, 1371, 1371, 1414, 1442, 1442, 1457, 1507], "highest_longitudinal_frequency_at_gamma_cm-1": 1572, "frequencies_at_zone_boundary_cm-1": {"Z": [16, 16, 20, 20, 26, 33, 39, 39, 48, 48, 49, 55, 55, 55, 55, 56, 56, 61, 62, 66, 70, 73, 73, 78, 79, 81, 85, 85, 88, 88, 89, 94, 94, 99, 105, 114, 117, 119, 121, 121, 123, 123, 129, 130, 130, 134, 134, 141, 141, 150, 150, 159, 159, 161, 161, 170, 172, 177, 183, 201, 217, 217, 218, 228, 240, 244, 254, 254, 290, 290, 298, 341, 647, 647, 650, 667, 760, 760, 763, 768, 832, 834, 834, 836, 1080, 1080, 1080, 1082, 1356, 1371, 1371, 1415, 1443, 1443, 1457, 1572], "X": [22, 22, 29, 29, 32, 32, 36, 36, 42, 42, 42, 42, 58, 58, 59, 59, 67, 67, 70, 70, 73, 73, 77, 77, 77, 77, 89, 89, 98, 98, 104, 104, 108, 108, 108, 108, 115, 115, 116, 116, 123, 123, 126, 126, 131, 131, 138, 138, 144, 144, 149, 149, 159, 159, 174, 174, 175, 175, 199, 199, 215, 215, 229, 229, 242, 242, 257, 257, 282, 282, 298, 298, 646, 646, 659, 659, 761, 761, 762, 762, 833, 833, 835, 835, 1079, 1079, 1081, 1081, 1365, 1365, 1401, 1401, 1441, 1441, 1478, 1478], "M": [24, 24, 25, 25, 28, 28, 35, 35, 37, 37, 40, 40, 63, 63, 64, 64, 67, 67, 67, 67, 75, 75, 78, 78, 80, 80, 85, 85, 94, 94, 102, 102, 106, 106, 106, 106, 114, 114, 114, 114, 117, 117, 124, 124, 132, 132, 144, 144, 144, 144, 152, 152, 157, 157, 174, 174, 175, 175, 206, 206, 213, 213, 228, 228, 242, 242, 254, 254, 282, 282, 297, 297, 647, 647, 658, 658, 761, 761, 762, 762, 833, 833, 834, 834, 1080, 1080, 1081, 1081, 1374, 1374, 1395, 1395, 1445, 1445, 1471, 1471], "A": [25, 25, 28, 28, 33, 33, 33, 33, 47, 47, 54, 54, 54, 54, 62, 62, 67, 67, 75, 75, 76, 76, 77, 77, 79, 79, 86, 86, 90, 90, 100, 100, 102, 102, 108, 108, 112, 112, 120, 120, 121, 121, 122, 122, 136, 136, 143, 143, 145, 145, 151, 151, 151, 151, 163, 163, 175, 175, 205, 205, 210, 210, 220, 220, 242, 242, 255, 255, 288, 288, 305, 305, 647, 647, 658, 658, 762, 762, 765, 765, 833, 833, 834, 834, 1080, 1080, 1081, 1081, 1373, 1373, 1390, 1390, 1446, 1446, 1474, 1474], "R": [27, 27, 33, 33, 36, 36, 38, 38, 44, 44, 50, 50, 54, 54, 66, 66, 66, 66, 69, 69, 73, 73, 78, 78, 81, 81, 87, 87, 92, 92, 100, 100, 103, 103, 108, 108, 116, 116, 120, 120, 126, 126, 128, 128, 131, 131, 141, 141, 143, 143, 146, 146, 160, 160, 166, 166, 174, 174, 200, 200, 206, 206, 224, 224, 242, 242, 258, 258, 289, 289, 310, 310, 646, 646, 660, 660, 762, 762, 764, 764, 833, 833, 835, 835, 1079, 1079, 1081, 1081, 1364, 1364, 1397, 1397, 1442, 1442, 1488, 1488]}, "dispersion_cm-1": {"(ζ, 0, 0)": {"ζ = 0": [0, 0, 0, 20, 20, 28, 31, 33, 33, 36, 45, 45, 48, 55, 60, 63, 63, 63, 72, 74, 74, "…", 1389, 1414, 1442, 1442, 1457, 1507], "ζ = 1/4*": [13, 18, 23, 28, 28, 33, 34, 35, 39, 42, 43, 46, 48, 49, 54, "…", 1410, 1442, 1442, 1462, 1498], "ζ = 1/2": [22, 22, 29, 29, 32, 32, 36, 36, 42, 42, 42, 42, 58, 58, 59, 59, 67, 67, 70, 70, 73, 73, 77, 77, 77, 77, 89, 89, 98, 98, "…", 1081, 1081, 1365, 1365, 1401, 1401, 1441, 1441, 1478, 1478]}, "(ζ, ζ, 0)": {"ζ = 0": [0, 0, 0, 20, 20, 28, 31, 33, 33, 36, 45, 45, 48, 55, 60, 63, 63, 63, 72, 74, 74, "…", 1389, 1414, 1442, 1442, 1457, 1507], "ζ = 1/4*": [18, 18, 22, 28, 29, 33, 33, 38, 41, 43, 44, 47, 48, 48, 53, 62, "…", 1407, 1442, 1443, 1464, 1490], "ζ = 1/2": [24, 24, 25, 25, 28, 28, 35, 35, 37, 37, 40, 40, 63, 63, 64, 64, 67, 67, 67, 67, 75, 75, 78, 78, 80, 80, 85, 85, 94, 94, "…", 1081, 1081, 1374, 1374, 1395, 1395, 1445, 1445, 1471, 1471]}, "(0, 0, ζ)": {"ζ = 0": [0, 0, 0, 20, 20, 28, 31, 33, 33, 36, 36, 45, 45, 48, 55, 61, 63, 63, 63, 72, 74, 74, "…", 1371, 1371, 1414, 1442, 1442, 1457, 1572], "ζ = 1/4*": [11, 11, 20, 20, 27, 32, 33, 35, 35, 44, 44, 48, 48, 51, 55, 60, 60, 61, 63, 68, 73, "…", 1371, 1371, 1414, 1443, 1443, 1457, 1572], "ζ = 1/2": [16, 16, 20, 20, 26, 33, 39, 39, 48, 48, 49, 55, 55, 55, 55, 56, 56, 61, 62, 66, 70, 73, 73, "…", 1371, 1371, 1415, 1443, 1443, 1457, 1572]}}, "density_of_states": {"bin_width_cm-1": 100, "percent_of_modes": [32, 29, 12, 1, 0, 0, 4, 4, 4, 0, 4, 0, 0, 3, 4, 0]}, "mean_frequency_cm-1": 350, "mean_frequency_by_element_cm-1": {"Pb": 64, "C": 984, "O": 484, "Cl": 118}, "debye_temperature_of_the_mean_frequency_K": 672, "widest_gap_cm-1": 305, "branch_groups": [{"branches": 66, "range_cm-1": [0, 244], "kinetic_energy_percent": {"Cl": 36, "Pb": 36, "O": 25}}, {"branches": 2, "range_cm-1": [254, 258], "kinetic_energy_percent": {"O": 93}}, {"branches": 4, "range_cm-1": [282, 341], "kinetic_energy_percent": {"O": 80, "C": 11}}, {"branches": 4, "range_cm-1": [646, 667], "kinetic_energy_percent": {"O": 93}}, {"branches": 4, "range_cm-1": [760, 768], "kinetic_energy_percent": {"O": 94}}, {"branches": 4, "range_cm-1": [832, 836], "kinetic_energy_percent": {"C": 78, "O": 22}}, {"branches": 4, "range_cm-1": [1079, 1083], "kinetic_energy_percent": {"O": 100}}, {"branches": 4, "range_cm-1": [1356, 1415], "kinetic_energy_percent": {"C": 72, "O": 28}}, {"branches": 2, "range_cm-1": [1441, 1446], "kinetic_energy_percent": {"C": 75, "O": 25}}, {"branches": 2, "range_cm-1": [1457, 1572], "kinetic_energy_percent": {"C": 74, "O": 25}}], "zero_point_energy_meV_per_atom": 65.1, "vibrational_free_energy_meV_per_atom": {"50 K": 64, "100 K": 58, "200 K": 37, "298 K": 7, "600 K": -120, "1000 K": -344}, "vibrational_entropy_J_per_K_mol_atoms": {"50 K": 6.3, "100 K": 14.4, "200 K": 25.5, "298 K": 32.9, "600 K": 47.5, "1000 K": 59.4}, "isochoric_heat_capacity_J_per_K_mol_atoms": {"50 K": 8.8, "100 K": 14.1, "200 K": 17.7, "298 K": 19.4, "600 K": 22.4, "1000 K": 23.8}, "isochoric_specific_heat_at_298_K_J_per_g_K": 0.285, "mean_on_site_force_constant_N_per_m": {"Pb": 75, "C": 854, "O": 371, "Cl": 33}, "rms_displacement_along_one_axis_at_298_K_Å": {"Pb": 0.144, "C": 0.106, "O": 0.13, "Cl": 0.152}, "rms_displacement_along_one_axis_at_0_K_Å": {"Pb": 0.042, "C": 0.055, "O": 0.067, "Cl": 0.068}, "rms_displacement_by_axis_at_298_K_Å": {"Pb": {"c": 0.122, "perpendicular to c": 0.154}, "C": {"c": 0.1, "perpendicular to c": 0.108}, "O": {"c": 0.112, "perpendicular to c": 0.138}, "Cl": {"c": 0.166, "perpendicular to c": 0.144}}}, "ground_state": {"method": "r²SCAN", "program": "dft", "energy_above_hull_meV_per_atom": 0, "magnetic_order": "none"}, "notes_on_the_results": {"notes": ["The zone's boundary is listed only where a wave doubles the cell. The softest mode there has 96% of its kinetic energy on Pb, and moves the atoms mostly perpendicular to c. Pb moves furthest."]}, "run_times": {"this_property": ["r²SCAN single point (32 atoms, 16 k-points): 21 s on 4 vCPUs (AMD EPYC).", "r²SCAN single point, 67 runs: from 10 s (32 atoms, 16 k-points) to 26 s (64 atoms, 2×2×2 k-mesh) on 16 vCPUs (AMD EPYC), summing to 20 min.", "r²SCAN DFPT permittivity and Born charges with their ground state (32 atoms, 3×3×3 k-mesh, further k-points of its own for the field's response): 33 s on 16 vCPUs (AMD EPYC).", "phonopy, phonon spectrum and thermal properties from given force constants (32 atoms): 4 s on 4 vCPUs (AMD EPYC).", "phonopy, phonon density of states from given force constants (32 atoms): 2 s on 4 vCPUs (AMD EPYC).", "phonopy, phonon dispersion from given force constants (32 atoms): 2 s on 4 vCPUs (AMD EPYC).", "Together these used 5.5 vCPU-hours."]}}